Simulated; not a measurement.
{"title": "Si₃H₈(g) → SiH(SiH₃)₂* + H*, at the two atoms of one dimer (bare Ge and bare Ge) on otherwise H-covered Si(001)-2×1", "sort": "dissociative adsorption", "process": "epitaxy on Si from the vapour, or its doping, pretreatment or contamination", "equation": "Si₃H₈(g) → SiH(SiH₃)₂* + H*", "surface": "H-covered Si(001)-2×1: rows of dimers, eight to a cell. Each dangling bond bears H, except at the reacting site. The site is the two atoms of one dimer (Ge and Ge), which are bare. What it costs to uncover a site isn't counted. In the equation, * marks a group on the surface.", "molecules": ["trisilane"], "series": [{"series": "dissociative adsorption, as the reaction changes (crystal: Si; face: (001)-2×1; cover of the other sites: H; at the two atoms of one dimer (bare Ge and bare Ge))", "what_changes": "the reaction", "here": "Si₃H₈(g) → SiH(SiH₃)₂* + H*"}, {"series": "dissociative adsorption, as the site's atoms change (reaction: Si₃H₈(g) → SiH(SiH₃)₂* + H*; crystal: Si; face: (001)-2×1; cover of the other sites: H; site: the two atoms of one dimer)", "what_changes": "the site's atoms", "here": "at the two atoms of one dimer (bare Ge and bare Ge)"}, {"series": "dissociative adsorption, as the cover of the other sites changes (reaction: Si₃H₈(g) → SiH(SiH₃)₂* + H*; crystal: Si; face: (001)-2×1; at the two atoms of one dimer (bare Ge and bare Ge))", "what_changes": "the cover of the other sites", "here": "H"}], "method": {"slab": "The slab has 7 atomic layers, and was built at the bulk's r²SCAN+rVV10 lattice constants. Its lowest two layers are held, as is the underside's ending of H. The top's reconstruction and cover were chosen, and weren't tested against others. For this record DFT relaxed all but the 64 held atoms of the slab's 158 (Ge₂Si₁₁₀H₄₆), in a periodic cell of 15.37 by 15.37 Å at 90° (2.36 nm²) that is 27.5 Å high.", "dft": "Plane-wave PAW DFT in our DFT code, with a cutoff of 510 eV (around which the plane waves fade out), the single k-point (0.25, 0.25), Gaussian smearing of 0.02 eV and a dipole correction. Each gas is one molecule in a box, at the same cutoff. Structures were converged on r²SCAN+rVV10's own forces, to 0.03 eV/Å unless a doubt says otherwise, by our optimiser, in which a learned potential only chooses the next point. Each energy is then a single point with a search for lower electronic states, magnetic ones included. The values in HSE06-D3(BJ), rev-vdW-DF2, RPBE and ωB97M-V are such single points on r²SCAN+rVV10's structures, and not those methods' own minima or saddles. RPBE has no dispersion term, so can put a state that dispersion binds, as it does a large adsorbed molecule, far too high.", "search": "Paths were searched with the potential PET-MAD (PET-MAD-S 1.6, learned from r²SCAN without spin), with D3(BJ) added. From 2 choices of reacting atoms it relaxed 112 poses with the bonds half made, tried to climb from 19 of them to saddles, and drove the bonds from 10 other starts, and found 10 paths, repeats included. 6 of the lowest paths were then tried in DFT. The record gives one that runs downhill from the gas if there is one, and otherwise the lowest, preferring those without side reactions. Each saddle has a negative curvature in DFT, and was followed down on both sides. A lower path, or another reaction altogether, may exist. Any barrier between the gas and the path's start wasn't searched for in DFT.", "zero_point_terms": "They are harmonic, from the vibrations of 17 atoms at and around the reacting bonds, with all the others held. Each is for r²SCAN+rVV10's own states, and needn't suit a method whose value is between others.", "warnings": "The optimiser's points go through the program's interface for dynamics, which can warn of a trajectory's energy whenever the search jumps to an unrelated structure. A real change of electronic state at a given structure shows against its single point, and is then listed as a doubt."}, "known_errors": ["This sort of step missed our check against measurements. Against 3 measured activation energies of hydrides' and HCl's sticking on Si(001) and Ge(001), with zero-point terms added and the lowest of our mechanisms for each, r²SCAN+rVV10 was off by 0.33 eV on average (98% of their mean size), and too low in each. On the same structures the error was 0.26 eV (77%) in HSE06-D3(BJ), 0.21 eV (62%) in rev-vdW-DF2, 0.19 eV (57%) in RPBE. An apparent activation energy of sticking is only a rough measure of the saddle's energy from the gas.", "In 94 random steps of this kind, a second search with two to four times the tries found a path more than 0.1 eV lower, or one with no barrier, in 6, where barriers averaged 1.0 eV. Six slower ones hadn't ended, and neither search can find a mechanism that wasn't among its routes.", "On our structures, mostly of non-metals, VASP's single points repeated 133 of r²SCAN+rVV10's barriers to 0.008 eV on average (1% of their mean size), and 159 reaction energies to 0.012 eV (1%). A finer k-mesh moved such values by under 0.01 eV on average (under 1%), and by 0.17 eV at most.", "Energies are electronic ones, extrapolated to no smearing, with no zero-point, thermal or entropy terms and no spin–orbit coupling. They hold for this slab and coverage, and the slab's size wasn't varied for this case."], "reacting_bonds": {"site_and_mechanism": "SiH(SiH₃)₂ goes to a surface Ge atom and H to the other", "bonds_to_form": ["Si159–Ge12", "H168–Ge11"], "bonds_to_break": ["Si159–H168"]}, "outcome": "One saddle was found on the path.", "values": [{"quantity": "barrier", "definition": "The energy of the saddle less that of the path's start.", "eV": {"r²SCAN+rVV10": 0.44, "HSE06-D3(BJ)": 0.49, "rev-vdW-DF2": 0.51, "RPBE": 0.48, "ωB97M-V": 0.66}, "agreement": "The slab's 4 methods with dispersion span 0.22 eV, or 50% of r²SCAN+rVV10's value.", "zero_point_term_to_add_eV": {"r²SCAN+rVV10": -0.04}}, {"quantity": "saddle's energy from the gas", "definition": "The energy of the saddle less that of the reactants apart. It's negative where the saddle lies below the gas's level.", "eV": {"r²SCAN+rVV10": -0.09, "HSE06-D3(BJ)": -0.25, "rev-vdW-DF2": 0.0, "RPBE": 0.65, "ωB97M-V": 0.0}, "agreement": "The slab's 4 methods with dispersion span 0.25 eV. RPBE, without dispersion, has the opposite sign to r²SCAN+rVV10.", "zero_point_term_to_add_eV": {"r²SCAN+rVV10": -0.02}}, {"quantity": "reverse barrier", "definition": "The energy of the saddle less that of the path's end.", "eV": {"r²SCAN+rVV10": 2.02, "HSE06-D3(BJ)": 2.09, "rev-vdW-DF2": 1.81, "RPBE": 1.63, "ωB97M-V": 2.3}, "agreement": "The slab's 4 methods with dispersion span 0.49 eV, or 24% of r²SCAN+rVV10's value.", "zero_point_term_to_add_eV": {"r²SCAN+rVV10": -0.06}}, {"quantity": "largest rise", "definition": "Each method's own largest rise from one state to a later one, between the reactants and the products, among the states that it calculated. In r²SCAN+rVV10 it's from the path's start to the saddle.", "eV": {"r²SCAN+rVV10": 0.44, "HSE06-D3(BJ)": 0.49, "rev-vdW-DF2": 0.51, "RPBE": 0.65, "ωB97M-V": 0.66}, "agreement": "The slab's 4 methods with dispersion span 0.22 eV, or 50% of r²SCAN+rVV10's value.", "zero_point_term_to_add_eV": {"r²SCAN+rVV10": -0.04}}, {"quantity": "adsorption energy", "definition": "The energy of the path's start less that of the reactants apart. It's negative where the gas binds, before it reacts. Only places near the reacting sites were searched.", "eV": {"r²SCAN+rVV10": -0.53, "HSE06-D3(BJ)": -0.74, "rev-vdW-DF2": -0.51, "RPBE": 0.17, "ωB97M-V": -0.66}, "agreement": "The slab's 4 methods with dispersion agree on the sign, and span 0.23 eV, or 43% of r²SCAN+rVV10's value. RPBE, without dispersion, has the opposite sign to r²SCAN+rVV10.", "zero_point_term_to_add_eV": {"r²SCAN+rVV10": 0.02}}, {"quantity": "reaction energy", "definition": "The energy of the path's end less that of the reactants apart. It's negative where the step releases energy. The product is the minimum in which this path ends, and may not be the lowest.", "eV": {"r²SCAN+rVV10": -2.11, "HSE06-D3(BJ)": -2.34, "rev-vdW-DF2": -1.81, "RPBE": -0.98, "ωB97M-V": -2.3}, "agreement": "The slab's 4 methods with dispersion agree on the sign, and span 0.53 eV, or 25% of r²SCAN+rVV10's value. RPBE, without dispersion, has the same sign as r²SCAN+rVV10.", "zero_point_term_to_add_eV": {"r²SCAN+rVV10": 0.04}}], "rate_constants": {"about": "log₁₀ of rates in s⁻¹ over one saddle at one site, by harmonic transition-state theory. Each takes its method's energies, and r²SCAN+rVV10's quantum vibrations of the atoms that the zero-point terms cover, with those under 50 cm⁻¹ raised to that. The spread is that of the methods with dispersion. It isn't the whole error, since tunnelling, other paths, anharmonic motion and the other atoms' entropy are left out. None is given where a barrier is too low for the theory, or from a molecule that the method binds by under 3kT. They haven't been checked against measurements, and aren't rates of growth or etching.", "tables": [{"of": "From the gas over the saddle. It's for a free site and an ideal gas at 1 Torr, and holds while adsorbed molecules mostly desorb again. None is given where they would mostly fill the site.", "rates": [{"celsius": 400, "log10_per_second": {"r²SCAN+rVV10": 1.0, "HSE06-D3(BJ)": 2.2, "rev-vdW-DF2": 0.3, "RPBE": -4.6, "ωB97M-V": 0.3}, "spread_in_decades": 1.9}, {"celsius": 600, "log10_per_second": {"r²SCAN+rVV10": 1.0, "HSE06-D3(BJ)": 1.9, "rev-vdW-DF2": 0.4, "RPBE": -3.3, "ωB97M-V": 0.4}, "spread_in_decades": 1.5}, {"celsius": 800, "log10_per_second": {"r²SCAN+rVV10": 1.0, "HSE06-D3(BJ)": 1.7, "rev-vdW-DF2": 0.6, "RPBE": -2.5, "ωB97M-V": 0.6}, "spread_in_decades": 1.1}, {"celsius": 1000, "log10_per_second": {"r²SCAN+rVV10": 1.1, "HSE06-D3(BJ)": 1.7, "rev-vdW-DF2": 0.7, "RPBE": -1.9, "ωB97M-V": 0.7}, "spread_in_decades": 1.0}]}, {"of": "From the path's start over the saddle. The molecule can desorb instead, so this doesn't rank gases by how readily they react.", "rates": [{"celsius": 400, "log10_per_second": {"r²SCAN+rVV10": 9.0, "HSE06-D3(BJ)": 8.6, "rev-vdW-DF2": 8.5, "RPBE": null, "ωB97M-V": 7.4}, "spread_in_decades": 1.6}, {"celsius": 600, "log10_per_second": {"r²SCAN+rVV10": 9.7, "HSE06-D3(BJ)": 9.4, "rev-vdW-DF2": 9.3, "RPBE": null, "ωB97M-V": 8.5}, "spread_in_decades": 1.2}, {"celsius": 800, "log10_per_second": {"r²SCAN+rVV10": 10.2, "HSE06-D3(BJ)": 9.9, "rev-vdW-DF2": 9.8, "RPBE": null, "ωB97M-V": 9.1}, "spread_in_decades": 1.1}, {"celsius": 1000, "log10_per_second": {"r²SCAN+rVV10": 10.5, "HSE06-D3(BJ)": 10.3, "rev-vdW-DF2": 10.2, "RPBE": null, "ωB97M-V": 9.6}, "spread_in_decades": 0.9}]}, {"of": "Backwards from the path's end over the saddle.", "rates": [{"celsius": 400, "log10_per_second": {"r²SCAN+rVV10": -1.6, "HSE06-D3(BJ)": -2.1, "rev-vdW-DF2": 0.0, "RPBE": 1.3, "ωB97M-V": -3.7}, "spread_in_decades": 3.7}, {"celsius": 600, "log10_per_second": {"r²SCAN+rVV10": 1.8, "HSE06-D3(BJ)": 1.4, "rev-vdW-DF2": 3.0, "RPBE": 4.1, "ωB97M-V": 0.2}, "spread_in_decades": 2.8}, {"celsius": 800, "log10_per_second": {"r²SCAN+rVV10": 4.0, "HSE06-D3(BJ)": 3.6, "rev-vdW-DF2": 5.0, "RPBE": 5.8, "ωB97M-V": 2.7}, "spread_in_decades": 2.3}, {"celsius": 1000, "log10_per_second": {"r²SCAN+rVV10": 5.4, "HSE06-D3(BJ)": 5.2, "rev-vdW-DF2": 6.3, "RPBE": 7.0, "ωB97M-V": 4.3}, "spread_in_decades": 2.0}]}]}, "states": {"about": "All of these are r²SCAN+rVV10's, unless a key names another method. An atom's number is its place in the cell, and a bonded neighbour is any atom within about 1.3 times the sum of the covalent radii, which at a saddle can be a mere contact. Energies count from the surface before the step, with any arriving gas far away. An imaginary wavenumber is from DFT's curvature along a direction that the optimiser's model gave, so its size is a lower limit. Stiff vibrations are the harmonic ones above 1300 cm⁻¹, of the atoms around the reacting bonds alone. Bader's charges are left out where their basins were doubtful, and on a slab with covalent bonds between like atoms, where their signs can mislead. Löwdin's are on another scale, and are too positive by the electrons that their orbitals miss, as their mean shows. A slab's gap and edges are those of the whole thin slab at its k-points, surface states and underside included, so they aren't the material's own. Those points omit Γ, so they can overstate even the slab's gap, and serve only to compare states. Where a molecule has no bound empty level, its LUMO is a state of its box. The dipole is the whole cell's, and is positive where its positive end is on top.", "in_order": [{"state": "the surface before the step", "is": "a minimum", "bonded_neighbours_Å": {"Ge11": "Si23 2.38, Si27 2.38, Ge12 2.48", "Ge12": "Si24 2.47, Si28 2.47, Ge11 2.48"}, "loewdin_charges_e": {"Ge11": 0.19, "Ge12": -0.16, "mean of all atoms": 0.04}, "gap_eV": {"r²SCAN+rVV10": 1.22, "HSE06-D3(BJ)": 1.64}, "band_edges_from_the_vacuum_eV": {"r²SCAN+rVV10": {"highest_filled": -5.28, "lowest_empty": -4.06}, "HSE06-D3(BJ)": {"highest_filled": -5.48, "lowest_empty": -3.83}}, "dipole_e_Å": 0.16}, {"state": "the arriving gas", "is": "a molecule of Si₃H₈", "lengths_Å": {"Si159–H168": 1.49}, "stiff_vibrations_per_cm": [2191, 2198, 2209, 2213, 2217, 2218, 2220, 2222], "bonded_neighbours_Å": {"Si159": "H169 1.49, H168 1.49, Si160 2.34, Si164 2.34", "H168": "Si159 1.49"}, "loewdin_charges_e": {"Si159": 0.24, "H168": -0.06, "mean of all atoms": 0.05}, "homo_lumo_gap_eV": {"r²SCAN+rVV10": 6.35, "HSE06-D3(BJ)": 6.88}}, {"state": "the path's start", "is": "a minimum", "energy_eV": -0.53, "lengths_Å": {"Si159–Ge12": 3.85, "H168–Ge11": 1.91, "Si159–H168": 1.55}, "stiff_vibrations_per_cm": [1835, 2199, 2208, 2220, 2224, 2234, 2237, 2250], "bonded_neighbours_Å": {"Ge11": "H168 1.91, Si23 2.39, Si27 2.39, Ge12 2.52", "Ge12": "Si28 2.47, Si24 2.47, Ge11 2.52", "Si159": "H169 1.48, H168 1.55, Si164 2.34, Si160 2.35", "H168": "Si159 1.55, Ge11 1.91"}, "loewdin_charges_e": {"Ge11": 0.16, "Ge12": -0.21, "Si159": 0.3, "H168": -0.06, "mean of all atoms": 0.04}, "gap_eV": {"r²SCAN+rVV10": 1.61, "HSE06-D3(BJ)": 2.04}, "dipole_e_Å": 0.55}, {"state": "the saddle", "is": "a saddle", "energy_eV": -0.09, "lengths_Å": {"Si159–Ge12": 2.91, "H168–Ge11": 1.69, "Si159–H168": 1.73}, "angles_deg": {"H168–Si159–Ge12": 78, "Si159–H168–Ge11": 121}, "imaginary_wavenumber_per_cm": 117, "stiff_vibrations_per_cm": [1432, 2163, 2192, 2197, 2208, 2210, 2220, 2237], "bonded_neighbours_Å": {"Ge11": "H168 1.69, Si27 2.38, Si23 2.38, Si159 2.98, Ge12 2.50", "Ge12": "Si24 2.43, Si28 2.43, Si159 2.91, Ge11 2.50", "Si159": "H169 1.49, H168 1.73, Si160 2.33, Si164 2.36, Ge12 2.91, Ge11 2.98", "H168": "Ge11 1.69, Si159 1.73"}, "loewdin_charges_e": {"Ge11": 0.11, "Ge12": -0.22, "Si159": 0.33, "H168": -0.06, "mean of all atoms": 0.04}, "gap_eV": {"r²SCAN+rVV10": 1.48, "HSE06-D3(BJ)": 1.87}, "dipole_e_Å": 0.33}, {"state": "the path's end", "is": "a minimum", "energy_eV": -2.11, "lengths_Å": {"Si159–Ge12": 2.39, "H168–Ge11": 1.54, "Si159–H168": 4.08}, "stiff_vibrations_per_cm": [2063, 2170, 2198, 2201, 2210, 2212, 2214, 2216], "bonded_neighbours_Å": {"Ge11": "H168 1.54, Si23 2.39, Si27 2.39, Ge12 2.50", "Ge12": "Si159 2.39, Si24 2.40, Si28 2.40, Ge11 2.50", "Si159": "H169 1.49, Si164 2.33, Si160 2.34, Ge12 2.39", "H168": "Ge11 1.54"}, "loewdin_charges_e": {"Ge11": 0.05, "Ge12": -0.06, "Si159": 0.12, "H168": -0.02, "mean of all atoms": 0.04}, "gap_eV": {"r²SCAN+rVV10": 1.99, "HSE06-D3(BJ)": 2.44}, "dipole_e_Å": 0.22}]}, "structures": {"about": "Positions in Å of the reacting groups and the atoms that hold them, with the vacuum along +z. The slab is periodic in its plane, so two bonded atoms may be printed a cell apart. The minima and saddles are r²SCAN+rVV10's.", "the path's start": "Ge11 8.67 7.69 14.74; Ge12 11.10 7.69 15.41; Si23 7.78 5.70 13.74; Si24 11.42 5.83 13.82; Si27 7.79 9.67 13.74; Si28 11.43 9.55 13.82; Si159 8.05 7.26 17.71; Si160 9.44 8.86 18.70; H161 9.72 9.95 17.74; H162 8.70 9.43 19.86; H163 10.69 8.23 19.18; Si164 5.98 6.90 18.74; H165 5.17 5.93 17.96; H166 6.23 6.37 20.11; H167 5.25 8.19 18.84; H168 7.61 7.81 16.33; H169 8.73 5.97 17.43", "the saddle": "Ge11 8.53 7.69 14.78; Ge12 11.00 7.68 15.24; Si23 7.77 5.69 13.74; Si24 11.44 5.79 13.79; Si27 7.78 9.70 13.73; Si28 11.44 9.59 13.80; Si159 9.35 7.31 17.62; Si160 11.14 8.42 18.63; H161 11.26 9.77 18.04; H162 10.95 8.57 20.10; H163 12.36 7.62 18.35; Si164 7.41 7.60 18.94; H165 6.28 6.83 18.36; H166 7.64 7.18 20.34; H167 7.05 9.04 18.92; H168 8.17 7.72 16.43; H169 9.54 5.85 17.42", "the path's end": "Ge11 8.36 7.69 15.02; Ge12 10.86 7.68 15.06; Si23 7.79 5.74 13.76; Si24 11.42 5.74 13.76; Si27 7.79 9.63 13.76; Si28 11.43 9.63 13.78; Si159 11.79 7.58 17.26; Si160 13.24 9.38 17.63; H161 13.70 9.93 16.33; H162 12.53 10.45 18.36; H163 14.42 8.97 18.42; Si164 10.08 7.68 18.85; H165 9.12 6.56 18.69; H166 10.64 7.64 20.22; H167 9.36 8.96 18.66; H168 7.79 7.69 16.45; H169 12.54 6.29 17.38"}, "run_times": ["relaxations with the learned potential PET-MAD and D3(BJ) (158 atoms): 49 s on 8 vCPUs (AMD EPYC).", "search for the step's paths with the learned potential PET-MAD and D3(BJ) (169 atoms): 4,042 s on 16 vCPUs (Intel Xeon).", "r²SCAN+rVV10 relaxation in our DFT code, with the learned potential PET-MAD choosing the steps, 4 runs (158 to 169 atoms): 65 to 208 s each on 16 vCPUs (AMD EPYC).", "r²SCAN+rVV10 single point in our DFT code, with a search for lower electronic states, 7 runs (158 to 169 atoms): 97 to 167 s each on 16 vCPUs (AMD EPYC, Intel Xeon).", "r²SCAN+rVV10 relaxation of a molecule in our DFT code, with the learned potential PET-MAD choosing the steps (11 atoms): 22 s on 8 vCPUs (AMD EPYC).", "r²SCAN+rVV10 single point of a molecule in our DFT code, with a search for lower electronic states (11 atoms): 31 s on 8 vCPUs (AMD EPYC).", "r²SCAN+rVV10 search for saddles and their ends in our DFT code, with the learned potential PET-MAD choosing the steps (169 atoms): 1,599 s on 16 vCPUs (AMD EPYC).", "rev-vdW-DF2 single point of a molecule in our DFT code, with a search for lower electronic states (11 atoms): 13 s on 8 vCPUs (AMD EPYC).", "RPBE single point of a molecule in our DFT code, with a search for lower electronic states (11 atoms): 8 s on 8 vCPUs (AMD EPYC).", "HSE06-D3(BJ) single point of a molecule in our DFT code, with a search for lower electronic states (11 atoms): 28 s on 8 vCPUs (AMD EPYC).", "ωB97M-V single point of a molecule in our DFT code, with a search for lower electronic states (11 atoms): 118 s on 8 vCPUs (Intel Xeon).", "rev-vdW-DF2 single point in our DFT code, with a search for lower electronic states (158 atoms): 64 s on 16 vCPUs (AMD EPYC).", "RPBE single point in our DFT code, with a search for lower electronic states (158 atoms): 59 s on 16 vCPUs (AMD EPYC).", "HSE06-D3(BJ) single point in our DFT code, with a search for lower electronic states (158 atoms): 24 s on one H200.", "ωB97M-V single point in our DFT code, with a search for lower electronic states (158 atoms): 78 s on one H200.", "rev-vdW-DF2 single points on 3 structures in our DFT code, with a search for lower electronic states (169 atoms): 333 s on 16 vCPUs (AMD EPYC).", "RPBE single points on 3 structures in our DFT code, with a search for lower electronic states (169 atoms): 214 s on 16 vCPUs (AMD EPYC).", "HSE06-D3(BJ) single points on 3 structures in our DFT code, with a search for lower electronic states (169 atoms): 73 s on one H100.", "ωB97M-V single points on 3 structures in our DFT code, with a search for lower electronic states (169 atoms): 235 s on one H200.", "r²SCAN+rVV10 force constants by finite differences in our DFT code, 4 runs (158 to 169 atoms): 391 to 1,538 s each on 16 vCPUs (AMD EPYC).", "r²SCAN+rVV10 force constants by finite differences in our DFT code (11 atoms): 328 s on 8 vCPUs (AMD EPYC)."]}